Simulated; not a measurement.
{"formula": "Zn2GeSe4", "space_group": "I-42m", "property": "infrared spectrum", "method": {"name": "r²SCAN, from the harmonic vibrations at Γ and the Born charges", "program": "dft", "known_error": "In our tests of r²SCAN on 200 measured infrared and Raman lines of 41 crystals, half of the frequencies were within 1.6% and nine in ten within 7%, soft ones worst, but no intensity was compared with a measurement."}, "notes": ["By symmetry, the optical modes are 2A1 + 2B1, seen in Raman spectra alone; 3B2 + 5E, seen in both Raman and infrared spectra; and A2, seen in neither.", "Only a few kinds of bond are examined in naming a mode's motion, so it may also stretch others.", "The lines are at their harmonic, transverse frequencies. Stability away from Γ wasn't calculated. Intensities are areas, averaged over directions and for a mole of the formula as it's written. A relative one has the largest as 100, and is null where symmetry forbids the line. Brackets give the direction of the field that is absorbed. Only the main shares of the kinetic energy are given.", "The remaining notes are on the crystal's structure and ground state.", "The gap in r²SCAN is typically 20 to 30% too narrow, by our tests."], "values": {"infrared_active_lines": 8, "strongest_line_cm-1": 209, "its_intensity_km_per_mol": 429, "total_intensity_km_per_mol": 1180, "highest_polar_longitudinal_frequency_cm-1": 291, "lines": [{"frequency_cm-1": 76, "symmetry": "E (⊥ c)", "relative_intensity": 5, "raman_active": true, "kinetic_energy": "Se 66%, Zn 31%"}, {"frequency_cm-1": 87, "symmetry": "B1", "relative_intensity": null, "raman_active": true, "kinetic_energy": "Zn 73%, Se 27%"}, {"frequency_cm-1": 100, "symmetry": "E (⊥ c)", "relative_intensity": 1, "raman_active": true, "kinetic_energy": "Zn 40%, Se 40%, Ge 20%"}, {"frequency_cm-1": 134, "symmetry": "B2 (∥ c)", "relative_intensity": 8, "raman_active": true, "kinetic_energy": "Se 73%, Ge 27%"}, {"frequency_cm-1": 137, "symmetry": "A1", "relative_intensity": null, "raman_active": true, "kinetic_energy": "Se 100%"}, {"frequency_cm-1": 177, "symmetry": "A2", "relative_intensity": null, "raman_active": false, "kinetic_energy": "Se 100%", "motion": "stretches Zn–Se"}, {"frequency_cm-1": 191, "symmetry": "E (⊥ c)", "relative_intensity": 8, "raman_active": true, "kinetic_energy": "Zn 62%, Se 38%", "motion": "stretches Zn–Se"}, {"frequency_cm-1": 198, "symmetry": "B2 (∥ c)", "relative_intensity": 47, "raman_active": true, "kinetic_energy": "Zn 73%, Se 25%", "motion": "stretches Zn–Se"}, {"frequency_cm-1": 207, "symmetry": "A1", "relative_intensity": null, "raman_active": true, "kinetic_energy": "Se 100%"}, {"frequency_cm-1": 209, "symmetry": "E (⊥ c)", "relative_intensity": 100, "raman_active": true, "kinetic_energy": "Se 58%, Zn 41%", "motion": "stretches Zn–Se"}, {"frequency_cm-1": 226, "symmetry": "B1", "relative_intensity": null, "raman_active": true, "kinetic_energy": "Se 73%, Zn 27%", "motion": "stretches Zn–Se"}, {"frequency_cm-1": 253, "symmetry": "B2 (∥ c)", "relative_intensity": 42, "raman_active": true, "kinetic_energy": "Ge 58%, Se 41%", "motion": "stretches Ge–Se"}, {"frequency_cm-1": 277, "symmetry": "E (⊥ c)", "relative_intensity": 63, "raman_active": true, "kinetic_energy": "Ge 61%, Se 38%", "motion": "stretches Ge–Se"}]}, "structure": {"cell": {"a": 5.699, "c": 10.571}, "sites": [["Zn", "4d", 0, 0.5, 0.25], ["Ge", "2a", 0, 0, 0], ["Se", "8i", 0.2484, 0.2484, 0.3833]], "relaxed_in": "r²SCAN", "starting_structure": "a calculated one from the Materials Project"}, "ground_state": {"method": "r²SCAN", "program": "dft", "energy_above_hull_meV_per_atom": 10, "magnetic_order": "none"}, "notes_on_the_results": {"notes": ["The Born charges, as means over directions and each element's atoms, are 2.08 for Zn, 2.73 for Ge and −1.72 for Se. A line's dipole needn't follow from the mean Born charges, since their principal values run from −2.20 to −1.01 for Se."]}, "run_times": {"this_property": ["r²SCAN DFPT Γ-point phonons, permittivity and Born charges with their ground state (7 atoms, 5×5×5 k-mesh, further k-points of its own for the field's response): 51 s on 4 vCPUs (AMD EPYC 9R45)."]}}